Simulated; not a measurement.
{"formula": "Mn3V(PO4)6", "space_group": "R3", "property": "surface energy and work function", "of": {"face": "(1 0 -1 1)", "terminations": ["half a plane of O, with O at 0.10 Å and Mn at 0.30 Å beneath it as cut", "half a plane of O, with O at 0.19 Å and PO at 0.39 Å beneath it as cut"]}, "method": {"name": "r²SCAN on a slab", "program": "dft", "known_error": "In our r²SCAN tests on four faces of Fe and Ni, work functions were 0.25 to 1.0 eV too low, and Fe's mean surface energy matched measurement; other magnets' are untested."}, "notes": ["The slab was started in the crystal's magnetic order, and no other was tried at the face.", "The surface stress is rough: in our test on one face of a metal, it went from 0.8 to 1.9 N/m with the mesh and the thickness.", "The moments are sizes, for each element's outermost atoms, however deep those lie. Each is within a sphere whose radius is about 0.4 of its atom's shortest bond, so a change in that bond at the face changes the value by that alone.", "The cut leaves half of one plane on each side, and a face that ends in a whole plane can have very different values.", "The cut breaks 8.2 Mn–O (1.86 to 1.89 Å) and 1.6 P–O (1.54 Å) bonds per nm², for the two new faces together.", "The slab's two sides differ, so its energy and stress are their means, and any pair of numbers is in the order of the terminations.", "In r²SCAN+U (U = 1.7 eV on Mn and 1 eV on V) the crystal is a metal. Here it's relaxed and cut without the U, which our slabs keep only for closed shells, or for magnets with a clear gap. The slab's d or f electrons may still have settled in other orbitals than the crystal's, which isn't checked directly.", "The slab's atoms weren't shaken in DFT, so any distortion that orders the orbitals at the face may have been missed. In our tests with a U on six faces whose ions have a choice of orbitals, shaking lowered two surface energies, by 12 and 23%.", "The slab is bare and stoichiometric. A learned potential (PET-OMat) chose its cut and starting positions, from which r²SCAN relaxed it, with its middle held. A reconstruction may have been missed, and no other thickness was tried.", "The remaining notes are on the crystal's structure and ground state.", "Without a U, r²SCAN can turn an insulating oxide or halide with moments into a metal.", "r²SCAN can give a metal moments that are too large, or that the real one lacks, and can choose the wrong order."], "caution": "Some of these results are doubtful; see the notes after them.", "values": {"mean_surface_energy_J_per_m2": 1.06, "work_function_eV": [8.34, 8.42], "mean_tensile_surface_stress_averaged_over_directions_N_per_m": 0.3, "outer_atoms_move_out_from_slab_middle_A": [{"O": 0.01}, {"O": 0.67}], "moment_within_spheres_of_topmost_atoms_μB": [{"Mn": 2.87}, {"Mn": 2.95}], "their_moment_within_spheres_in_the_crystal_μB": [{"Mn": 2.39}, {"Mn": 2.44}]}, "structure": {"cell": {"a": 8.127, "c": 21.373}, "sites": [["Mn", "3a", 0, 0, 0], ["Mn", "3a", 0, 0, 0.2143], ["Mn", "3a", 0, 0, 0.5065], ["V", "3a", 0, 0, 0.7213], ["P", "9b", 0.0021, 0.2855, 0.6087], ["P", "9b", 0.0024, 0.7212, 0.111], ["O", "9b", 0.0072, 0.8145, 0.0488], ["O", "9b", 0.0256, 0.1936, 0.9474], ["O", "9b", 0.0816, 0.2158, 0.5561], ["O", "9b", 0.0863, 0.2199, 0.2642], ["O", "9b", 0.1478, 0.48, 0.3368], ["O", "9b", 0.1596, 0.6851, 0.4373], ["O", "9b", 0.198, 0.7462, 0.8309], ["O", "9b", 0.2014, 0.7542, 0.1231]], "relaxed_in": "r²SCAN", "starting_structure": "a calculated one from the Alexandria database", "slab": {"atoms": 68, "thickness_A": 13.4, "surface_cell": {"a": 8.13, "b": 8.53, "gamma": 61.6}}}, "ground_state": {"method": "r²SCAN", "program": "dft", "energy_above_hull_meV_per_atom": 56, "magnetic_order": "ferrimagnetic", "kind_of_order_is_decided_in_this_method": false}, "notes_on_the_results": {"notes": ["Relaxing moves O atoms by up to 3.3 Å, so the values are of a face that has rearranged, and may no longer end as it was cut.", "Another cut of this face gives 1.17 J/m², as the mean of its two sides.", "The remaining notes are on the crystal's structure and ground state.", "The magnetic order is undecided, since the lowest states are too close to rank with confidence.", "The ground state's Fermi level lies less than 0.1 eV below a gap of about 1.8 eV, with 1 hole between them for every 34 atoms. A functional without exact exchange, or a high symmetry, can spread out a carrier that the real crystal traps."]}, "run_times": {"this_property": ["The learned potential PET-OMat, first guess at the structure, which DFT may not use (34 atoms): 19 s on 4 vCPUs (AMD EPYC).", "The learned potential PET-OMat, screening and relaxations of candidate slabs, 4 runs: from 2.9 min (at most 96 atoms, 1 face) to 17 min (at most 200 atoms, 11 faces) on 16 vCPUs (AMD EPYC), summing to 28 min.", "r²SCAN relaxation in a fixed cell, 4 runs (68 atoms, 25 k-points, spin-polarised, cell with vacuum): from 4.3 min (10 steps) to 18 min (24 steps) on 16 vCPUs, summing to 48 min.", "r²SCAN single point, 7 runs (spin-polarised): from 2.7 min to 8.5 min (both of those: 68 atoms, 49 k-points, cell with vacuum) on 16 vCPUs, summing to 44 min.", "r²SCAN single point with band energies (68 atoms, 49 k-points, bands at 20 k-points, spin-polarised, cell with vacuum): 4.7 min on 16 vCPUs (AMD EPYC).", "Together these used 33 vCPU-hours.", "These runs were for 4 cuts of its faces together."]}}